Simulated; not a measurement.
{"formula": "LiBr", "space_group": "Fm-3m", "property": "the electronic and static permittivities, Born charges and optical vibrations at Γ", "method": {"name": "the dielectric response, starting from the crystal as relaxed in revPBE", "program": "our DFT code", "run_in": "revPBE", "as_run": ["Our DFT code calculated the response to a field and the vibrations at Γ by perturbation theory in revPBE, for the relaxed crystal."], "by_quantity": ["birefringence: revPBE, of the electrons alone, at long wavelengths; in size", "refractive index: revPBE, of the electrons alone, at long wavelengths"], "in_general": "Perturbation theory gives the electronic permittivity and, except in most magnets, the Born charges. Where it can't take the ground state's functional, another stands in. Harmonic vibrations give the ions' part. Against measurements, r²SCAN's electronic permittivity was typically 5% off (HSE06's 2%), at worst 31% high or 66% low, and the top frequency 3%. Across 120 crystals, r²SCAN's static permittivity was typically 4% off below 20, and 21% above. Our DFT code gives the electrons' response and force constants. A repeat uses VASP. Our own scripts take slopes where runs give only forces or Berry phases, impose symmetry and sum rules, find the modes, and apply Gonze and Lee's formulas."}, "notes": ["Our DFT code calculated the response to a field and the vibrations at Γ by perturbation theory in revPBE, for the relaxed crystal."], "structure": {"cell": {"a": 5.611}, "sites": [["Li", "4a", 0, 0, 0], ["Br", "4b", 0.5, 0.5, 0.5]], "relaxed_in": "revPBE", "starting_structure": "a measured one from the Crystallography Open Database"}, "values": {"electronic_permittivity": 3.27, "static_permittivity": 24.5, "refractive_index": 1.809, "birefringence": 0, "lowest_optical_vibration_at_Γ_in_cm⁻¹": 113, "highest_vibration_at_Γ_without_the_longitudinal_shift_in_cm⁻¹": 113, "highest_vibration_at_Γ_with_the_longitudinal_shift_in_cm⁻¹": 310}, "notes_on_the_results": {"notes": ["Electronic permittivity ε∞, with the ions held: 3.27. Well below the gap and above the vibrations, the mean gives a refractive index of 1.809.", "Born charges in e, as means over directions: Li +1.25, Br −1.25.", "Static permittivity, with the ions free and the cell held: 24.5. The ions' part comes from the vibration at 113 cm⁻¹, whose kinetic energy is 92% Li.", "Optical vibrations at Γ, without the longitudinal shift, in cm⁻¹: 113* (×3). Those marked * are infrared-active. With the field that a long polar wave brings, the highest frequency in any direction is 310 cm⁻¹."]}, "run_times": {"this_calculation": ["Our DFT code, revPBE DFPT Γ-point phonons, permittivity and Born charges with their ground state (2 atoms, 6×6×6 k-mesh, 6×6×6 k-mesh for the field's response in a reduced basis): 6 s on 4 vCPUs (Intel Xeon)."]}}